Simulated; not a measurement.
{"formula": "YAl2Si2", "space_group": "P-3m1", "property": "barrier to an atom's migration", "of": {"atom": "Al", "mechanism": "interstitial", "path": "the easiest"}, "method": {"name": "r²SCAN in a supercell, on paths from nudged elastic bands in the learned potential PET-MAD", "program": "The DFT code, with UPET 0.3.1 and ASE 3.30 for the paths", "known_error": ""}, "notes": ["The barrier is the least energy, above the lowest form of one isolated interstitial, at which the hops that were found join into an endless path. The energy to make the interstitial, its binding to other defects, and zero-point motion are left out.", "The supercell has 45 atoms and repeats every 9.8 Å, with the crystal's lattice held. The interstitial is neutral, since the crystal is a metal.", "The potential's own figures, the hops' lengths and the size corrections come from structures that the learned potential PET-MAD relaxed and DFT didn't. The potential was trained on r²SCAN.", "Each energy has its own size correction, for the strain between the defect and its periodic copies, which the potential finds in a cell of 315 atoms.", "The search follows a limited number of forms and hops, and can miss a lower path.", "Fixed settings of the search for hops, unless a run says otherwise: BFGS relaxes the defect's forms to 0.015 eV/Å or for 150 steps, whichever comes first. Each hop is first relaxed halfway along, in up to 5 of the roomiest ways past the atoms in between. Only hops that may bear on a barrier, and a few more, get a band, by one of those ways. Another way gets one only if its middle lies below that band's top, so a lower way can be missed. A band starts with 5 to 9 images between its ends, and has springs of 1 eV/Å² and the improved tangent. FIRE moves it to 0.3 eV/Å or for 25 steps, and then, with its top image climbing and looser limits for the others, to 0.04 eV/Å or for 80 steps. A band that passes a resting place is split there. A top image that hasn't settled is then moved on its own, by BFGS. A hop is given up if its ends relax to other places, if over 0.12 eV/Å is left on its top image, or if an atom jumps over 2.2 Å between images. In a larger cell BFGS relaxes each form and saddle to 0.01 eV/Å or for 110 steps, with a saddle kept from moving along its unstable mode, or along its band if none is found. It counts as lost there if its fastest atom's distance to one of its 4 nearest neighbours changes by over 0.3 Å. Any band still running 120 minutes into the search is stopped, and so is any relaxation at 180 minutes.", "Fixed settings of the denser bands in PET-MAD: up to 12 hops that still have no saddle, and may decide the easiest path or the barrier that was asked for, get such bands from two starts, and keep the lower. Those have 7 to 35 images between their ends, whatever number the run has set, and springs of 5 eV/Å². FIRE moves them whole for up to 250 steps, and only then do their top images climb, by BFGS. They are given up 220 minutes into the search, and in this potential the search's other two limits on time are 180 minutes longer than usual.", "Fixed settings of DFT's correction of a hop: it takes up to 10 quasi-Newton steps, which start from the potential's force constants and move no atom over 0.2 Å. They end once the next is predicted to change the energy by under 0.02 eV, or 0.06 after the last that is allowed, and that change is added. A saddle whose first forces reach 0.15 eV/Å (rms) is also tested by a step off it, if any step is left."], "values": {"barrier_eV": 0.75, "path_crosses_the_crystal": "in the ab plane", "hops_calculated_in_DFT": [{"between": "form A and form B", "length_Å": 2.07, "saddle_above_the_lowest_form_eV": 0.75}], "neighbours_of_the_atom_that_moves_farthest": {"at_the_limiting_saddle": "3 Si at 2.42 Å and 3 Al at 2.68 to 2.92 Å", "nearest_other_atom_there": "Y at 3.00 Å", "nearest_Si_there_had_they_not_moved": "2.33 to 2.46 Å", "nearest_Si_when_it_is_on_its_lattice_site": "4 at 2.50 Å"}, "size_correction_in_the_barrier_eV": 0.0, "by_the_learned_potential_alone": {"barrier_eV": 0.8, "energies_along_the_limiting_hop_without_size_correction_eV": [0.0, 0.17, 0.57, 0.81, 0.77, 0.69, 0.63], "limiting_hop_bows_by_Å": 0.0}}, "structure": {"cell": {"a": 4.179, "c": 6.619}, "sites": [["Y", "1a", 0, 0, 0], ["Al", "2d", "1/3", "2/3", 0.3578], ["Si", "2d", "1/3", "2/3", 0.7384]], "relaxed_in": "r²SCAN", "starting_structure": "a measured one from the Crystallography Open Database"}, "ground_state": {"method": "r²SCAN", "program": "dft", "energy_above_hull_meV_per_atom": 0, "magnetic_order": "none"}, "notes_on_the_results": {"notes": ["As the potential relaxes it, without DFT, the interstitial can rest in several forms. Form A is at (0.00, 0.00, 0.50), with 6 Al at 2.74 Å and 6 Si at 2.86 Å. Form B, which is 0.60 eV higher, is a pair of Al atoms 3.36 Å apart, in place of one on a site of Al.", "For the interstitial, DFT's energy is that of a structure which the potential relaxed and DFT didn't, since DFT's forces on it were already small.", "On the potential's interstitial and saddle, r²SCAN found forces of 0.09 eV/Å (rms). Relaxing the saddle in r²SCAN moved atoms by up to 0.13 Å. That took 1 step for the saddle.", "Of 40 candidate hops, the potential has a finished band for 5. The search dropped 34 of the 40 beforehand, for lying over about 5 eV halfway or for sliding to another resting place. With no correction for the cell's size, it has the limiting hop's top at 0.81 eV. The lowest hop that this calculation left to the potential is one from form B to form B, in which 2 atoms move, but not in step, by 2.47 and 2.47 Å, with its top at 1.23 eV. Those with no finished band include one from form A to form A, in which 2 atoms move, by 6.17 and 2.59 Å, whose roughly relaxed middle lies at 2.73 eV.", "Joining hops into one network in all three directions takes 3.23 eV, by a calculation that rests partly on structures which only the potential PET-OMat relaxed. The search tries no hop longer than 6.3 Å, and the 3.23 eV hop is nearly that long, so it may have missed a lower path.", "In the supercell the potential has 0.81 eV for the saddle that limits its own easiest path, and on the same structures, with no atom moved, a second potential, PET-OMat, has 0.72 eV."]}, "run_times": {"this_property": ["The learned potential PET-MAD, relaxations and nudged elastic bands for an interstitial's hops, then single points of the smaller cell in PET-OMat (46 atoms, at least 5 paths, minima and saddles relaxed again with 316 atoms): 5.2 min on 16 vCPUs (Intel Xeon).", "The learned potential PET-MAD, finite-difference Hessian to precondition DFT's steps, 2 runs (46 atoms): 52 to 56 s each on 4 vCPUs (AMD EPYC).", "r²SCAN single point, 3 runs (46 atoms, 80 k-points): 21 to 79 s each on 16 vCPUs (Intel Xeon), summing to 2.9 min.", "Together these used 2.3 vCPU-hours."]}}